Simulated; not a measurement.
{"formula": "Ni2PdPt3", "space_group": "P4/mmm", "property": "magnetocrystalline anisotropy and orbital moments", "method": {"name": "r²SCAN with spin–orbit coupling, in the projected form, by second variation, summed by tetrahedra", "program": "dft", "known_error": "On 20 ferromagnetic metals in our tests, given their measured structures and orders, it had the measured easy direction for 16 and the anisotropy constant within a factor of two for 10, but another order can reverse its sign. r²SCAN has no unique form for spins that can tilt. On 60 random magnets with small cells, in the DFT code but with smearing, older PAW data and coarser k-meshes, the spin–orbit part in its multicollinear form, which we trust less, differed from the projected form's by a median of 21%, and had the other sign for 6. In the projected form, second variation came within 10% of self-consistent runs for 56 of the 58 of those that had both."}, "notes": ["The anisotropy is for 0 K, and includes the dipolar energy. We haven't tested the orbital moments against measurements.", "An element's sites are numbered as they come in the structure.", "The remaining notes are on the crystal's structure and ground state.", "r²SCAN can give a metal moments that are too large, or that the real one lacks, and can choose the wrong order."], "caution": "Some of these results are doubtful; see the notes after them.", "structure": {"cell": {"a": 2.734, "c": 11.075}, "sites": [["Ni", "2g", 0, 0, 0.3395], ["Pd", "1a", 0, 0, 0], ["Pt", "1d", 0.5, 0.5, 0.5], ["Pt", "2h", 0.5, 0.5, 0.184]], "relaxed_in": "r²SCAN", "starting_structure": "a calculated one from the Alexandria database"}, "values": {"anisotropy_constant_MJ_per_m3": 0.45, "anisotropy_energy_meV_per_magnetic_atom": 0.11, "easy_axis": "c", "direction_is_clear_of_the_k_point_error": false, "spin_magnetisation_T": 0.48, "orbital_moments_μB": {"spins along c": {"Ni": 0.036, "Pd": 0.028, "Pt1": 0.093, "Pt2": 0.09}, "spins along [110]": {"Ni": 0.006, "Pd": -0.009, "Pt1": 0.109, "Pt2": 0.136}}}, "ground_state": {"method": "r²SCAN", "program": "dft", "energy_above_hull_meV_per_atom": 4, "magnetic_order": "ferromagnetic"}, "notes_on_the_results": {"notes": ["Spin–orbit coupling is added to the collinear state by second variation. In r²SCAN the spin moments within atomic spheres are Ni 1.05, Pd 0.30, Pt1 0.40, Pt2 0.40 μB. The magnetic atoms are taken to be those of Ni.", "The easy axis comes out as c. Spins at right angles to it, along [110], cost 0.115 meV per magnetic atom more, so K = 0.45 MJ/m³, to within about 0.34 from the k-points and how they are summed. K is too near its error, so which direction is easier isn't settled.", "In meV per magnetic atom, the energy along [110] less that along c is made of +0.096 from spin–orbit coupling in second variation with smearing, +0.024 from removing the smearing and −0.005 from the dipolar fields between the atoms (without a sample's shape). Half the change in each element's spin–orbit energy is Ni +0.318, Pd +0.034, Pt −0.263. That splits what two elements cause together equally between them, and would add up to the first part if second order were exact.", "Orbital moments are means over a site's atoms, projected on orthogonalised (Löwdin) atomic orbitals, in second variation, and positive where parallel to the atom's spin.", "The anisotropy field 2|K|/M would be 2.32 T and the hardness 1.55, but no field, magnetic hardness or energy product is given as a value, since K's sign isn't settled.", "The elements' parts nearly cancel, so second variation may be far off a self-consistent result.", "The dipolar part is summed over the spin density of the run without spin–orbit coupling. It leaves out each atom's field on itself, taking an atom to be all the points that lie nearest to it. With touching spheres as the atoms, it would be −0.004 meV per magnetic atom, in place of −0.005.", "In its projected form, r²SCAN sees the spin density only along the direction that is being tested, so a tilt of the spins away from that direction has no exchange field.", "The finest k-mesh has 17,496 points. The directions' energies are summed on it by tetrahedra, which have no smearing but converge more slowly with the k-mesh. The density, the spin and orbital moments and the elements' shares have a Gaussian smearing of 0.1 eV. The PAW data and the cutoff, of 627 eV, are the defaults of the DFT code."]}, "run_times": {"this_property": ["r²SCAN single point (6 atoms, 648 k-points, spin-polarised): 45 s on 4 vCPUs (Intel Xeon).", "NumPy and SciPy, dipolar sum over the spin density: 5 s on 4 vCPUs (Intel Xeon).", "r²SCAN single point with force-theorem magnetic anisotropy, continued from the converged state, 2 runs (6 atoms, 648 k-points, spin-polarised): 5.9 min (5,184-point k-mesh for the non-self-consistent bands) and 13 min (17,496-point k-mesh for the non-self-consistent bands) on 4 vCPUs (Intel Xeon).", "Together these used 80 vCPU-minutes."]}}